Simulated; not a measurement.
{"formula": "Sc3Ni2Ru", "space_group": "P4/mmm", "property": "electric field gradients and quadrupole couplings", "method": {"name": "r²SCAN", "program": "our DFT code", "known_error": "In our tests on 74 crystals, 83 quadrupole couplings of various elements lay typically 10% from the measured ones, and within 25% four times in five, though small ones can be far off."}, "notes": ["The gradients are for atoms at rest. Vzz is the tensor's principal value of largest size. A coupling is the size of eQVzz/h, for the isotope's tabulated quadrupole moment Q (Stone, IAEA, INDC(NDS)-0833, 2021). A site's number counts its element's sites in the structure's order.", "The gradient at Ni is less sure than the known error says. In our repeats of gradients over 0.3 × 10²¹ V/m² that passed our other checks, our DFT code's and VASP's sizes differed by over a quarter at 17 of 48 sites of Ni and 12 of 44 of Ir, against 4% of all others."], "caution": "Some of these results are doubtful; see the notes after them.", "values": {"sites": {"Sc1": {"Vzz_1e21_V_per_m2": 1.79, "asymmetry": 0.0, "Vzz_axis": "along c", "isotope": "45Sc", "quadrupole_coupling_size_MHz": 9.5, "highest_NQR_line_MHz": 2.03}, "Sc2": {"Vzz_1e21_V_per_m2": 1.01, "asymmetry": 0.0, "Vzz_axis": "along c", "isotope": "45Sc", "quadrupole_coupling_size_MHz": 5.37, "highest_NQR_line_MHz": 1.15}, "Ni": {"Vzz_1e21_V_per_m2": -0.37, "asymmetry": 0.0, "isotope": "61Ni", "quadrupole_coupling_size_MHz": 1.43, "highest_NQR_line_MHz": 0.717}, "Ru": {"Vzz_1e21_V_per_m2": 4.47, "asymmetry": 0.0, "isotope": "101Ru", "quadrupole_coupling_size_MHz": 49.7, "highest_NQR_line_MHz": 14.9}}}, "structure": {"cell": {"a": 3.197, "c": 9.29}, "sites": [["Sc", "1a", 0, 0, 0], ["Sc", "2g", 0, 0, 0.3336], ["Ni", "2h", 0.5, 0.5, 0.1612], ["Ru", "1d", 0.5, 0.5, 0.5]], "relaxed_in": "r²SCAN", "starting_structure": "a calculated one from the Open Quantum Materials Database"}, "ground_state": {"method": "r²SCAN", "program": "our DFT code", "energy_above_hull_meV_per_atom": 5, "magnetic_order": "none"}, "notes_on_the_results": {"notes": ["At Ni and Ru, a coarser mesh of k-points may change the gradient by up to a quarter, or by 0.04 × 10²¹ V/m² where it is small."]}, "run_times": {"this_property": ["Our DFT code, r²SCAN single point with electric field gradients (6 atoms, 3,888 k-points): 14 s on 16 vCPUs (AMD EPYC).", "Our DFT code, r²SCAN single point with electric field gradients (6 atoms, 1,960 k-points): 20 s on 4 vCPUs (AMD EPYC).", "Together these used 5.1 vCPU-minutes."]}}